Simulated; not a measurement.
{"series": "Capture at the levels of V_Y in bixbyite Y₂O₃", "what_changes": "the charge", "about": "These values are gathered from the members' own records, and the series may have further members that aren't given here. A pair of members is compared in the methods that have both. The methods disagree on it if two put it in opposite orders, each by more than any stated margin, and it's otherwise too close to tell if one is within that margin. Signs are counted likewise. A percentage is null where the mean size is within the margin. Agreement between methods doesn't show that they're right.", "quantities": [{"quantity": "the level above the valence band, in eV", "methods_and_checks": ["DFT, in supercells of 120 to 224 sites, with the screened hybrid HSE06, r²SCAN with 1/ε∞ of exact exchange (DD-r²SCAN), the middle-range hybrid HISS and plain r²SCAN. Each has its own band edges and its own curves, along the line between the two charges' minima. A small v is a vacancy. HSE06's levels passed their lab check, missing 55 measured ones, mostly in Si, Ge and GaN, by 0.13 eV on average (10% of the gap), while HISS's and r²SCAN's failed it. HSE06's differences within a host missed by 0.14 eV, nearly their own mean size, its only three in oxides were about 0.4 eV too shallow, and no gate oxide or silicon nitride was checked."], "members": [{"member": "(+3/+2)", "note": "It lies on site 2 of Y's 2 kinds (6 O at a mean 2.28 Å in the crystal). Its own record has further notes. It's outside the gap in r²SCAN.", "HSE06": 0.29, "HISS": 0.82}, {"member": "(+2/+1)", "note": "It lies on site 2 of Y's 2 kinds (6 O at a mean 2.28 Å in the crystal).", "HSE06": 1.99, "DD-r²SCAN": 2.34, "r²SCAN": 1.61}, {"member": "(+1/0)", "note": "It lies on site 1 of Y's 2 kinds (6 O at a mean 2.28 Å in the crystal). Its own record has further notes.", "HSE06": 2.58, "DD-r²SCAN": 2.94, "HISS": 2.73, "r²SCAN": 2.22}, {"member": "(0/-1)", "note": "It lies on site 1 of Y's 2 kinds (6 O at a mean 2.28 Å in the crystal).", "HSE06": 4.08, "DD-r²SCAN": 4.64, "HISS": 4.53, "r²SCAN": 3.45}]}, {"quantity": "the mean of the two charges' relaxation energies, in eV", "methods_and_checks": ["DFT, in supercells of 120 to 224 sites, with the screened hybrid HSE06, r²SCAN with 1/ε∞ of exact exchange (DD-r²SCAN), the middle-range hybrid HISS and plain r²SCAN. Each has its own band edges and its own curves, along the line between the two charges' minima. A small v is a vacancy. These missed their lab check: 20 in HSE06, mostly in GaN, were too large by 0.17 eV on average (53% of their mean), as an offset and not a factor, though changes within a host were good to 28%."], "members": [{"member": "(+3/+2)", "note": "It lies on site 2 of Y's 2 kinds (6 O at a mean 2.28 Å in the crystal). Its own record has further notes. HSE06's and r²SCAN's rest on an extended curve.", "HSE06": 1.25, "DD-r²SCAN": 1.39}, {"member": "(+2/+1)", "note": "It lies on site 2 of Y's 2 kinds (6 O at a mean 2.28 Å in the crystal).", "HSE06": 1.36, "DD-r²SCAN": 1.43, "HISS": 1.48, "r²SCAN": 1.14}, {"member": "(+1/0)", "note": "It lies on site 1 of Y's 2 kinds (6 O at a mean 2.28 Å in the crystal). Its own record has further notes.", "HSE06": 1.2, "DD-r²SCAN": 1.28, "HISS": 1.32, "r²SCAN": 1.07}, {"member": "(0/-1)", "note": "It lies on site 1 of Y's 2 kinds (6 O at a mean 2.28 Å in the crystal).", "HSE06": 1.28, "DD-r²SCAN": 1.36, "HISS": 1.41, "r²SCAN": 1.15}]}, {"quantity": "the classical barrier to capturing an electron, in eV, where the level is in the gap and the curves give one under 2.5", "methods_and_checks": ["DFT, in supercells of 120 to 224 sites, with the screened hybrid HSE06, r²SCAN with 1/ε∞ of exact exchange (DD-r²SCAN), the middle-range hybrid HISS and plain r²SCAN. Each has its own band edges and its own curves, along the line between the two charges' minima. A small v is a vacancy. These missed their lab check: half of 16 in HSE06 were 0.12 to 2.3 eV where the measured activation energy is under 0.09, so a high one doesn't show that the real capture is slow."], "members": [{"member": "(+3/+2)", "note": "It lies on site 2 of Y's 2 kinds (6 O at a mean 2.28 Å in the crystal). Its own record has further notes. HSE06's is over 2.5."}, {"member": "(+2/+1)", "note": "It lies on site 2 of Y's 2 kinds (6 O at a mean 2.28 Å in the crystal). HSE06's rests on an extended curve."}, {"member": "(+1/0)", "note": "It lies on site 1 of Y's 2 kinds (6 O at a mean 2.28 Å in the crystal). Its own record has further notes. DD-r²SCAN's and r²SCAN's rest on an extended curve."}, {"member": "(0/-1)", "note": "It lies on site 1 of Y's 2 kinds (6 O at a mean 2.28 Å in the crystal). r²SCAN's rests on an extended curve.", "HSE06": 0.02, "HISS": 0.05, "r²SCAN": 0.0}]}, {"quantity": "the classical barrier to capturing a hole, in eV, where the level is in the gap and the curves give one under 2.5", "methods_and_checks": ["DFT, in supercells of 120 to 224 sites, with the screened hybrid HSE06, r²SCAN with 1/ε∞ of exact exchange (DD-r²SCAN), the middle-range hybrid HISS and plain r²SCAN. Each has its own band edges and its own curves, along the line between the two charges' minima. A small v is a vacancy. These missed their lab check: half of 16 in HSE06 were 0.12 to 2.3 eV where the measured activation energy is under 0.09, so a high one doesn't show that the real capture is slow."], "members": [{"member": "(+3/+2)", "note": "It lies on site 2 of Y's 2 kinds (6 O at a mean 2.28 Å in the crystal). Its own record has further notes.", "DD-r²SCAN": 0.02, "HISS": 0.07}, {"member": "(+2/+1)", "note": "It lies on site 2 of Y's 2 kinds (6 O at a mean 2.28 Å in the crystal).", "HISS": 0.09}, {"member": "(+1/0)", "note": "It lies on site 1 of Y's 2 kinds (6 O at a mean 2.28 Å in the crystal). Its own record has further notes. HSE06's, DD-r²SCAN's and HISS's rest on an extended curve."}, {"member": "(0/-1)", "note": "It lies on site 1 of Y's 2 kinds (6 O at a mean 2.28 Å in the crystal). r²SCAN's rests on an extended curve."}]}]}